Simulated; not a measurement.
{"formula": "ScPdZn2", "space_group": "Cmcm", "property": "orbital make-up of the electronic states", "method": {"name": "r²SCAN, with Löwdin's projections of the states", "program": "our DFT code", "known_error": "In our tests on 61 crystals, our DFT code and VASP agreed within 0.05 eV on a centre and 1 point on a share nine times in ten, but another choice of orbitals often changes a share by 10 to 60% of itself, and typically moves a centre by 0.1 eV, or by 0.3 for an early metal's d and 0.7 for a metal's p."}, "notes": ["Our DFT code projects the states on free atoms' orbitals, made orthogonal by Löwdin's method, and our own script averages over energy, so counts and shares are approximate.", "A shell's centre is the mean energy of the middle 80% of its filled states, over all its element's atoms, and its marks are the means around their 10% and 90% points. Its count includes its share of the bonds, so a formally empty shell has one too.", "In our tests against measurement (in arXiv:1505.05245 and arXiv:2007.11150), r²SCAN put the d states of Zn and Cd 1.6 to 3.2 eV too high.", "Energies are from the Fermi level, and states are counted down to −12 eV, or −17 for Sc 3d and Zn 3d. A shell may have gaps between its marks, so its centre is a mean and needn't be a level. Weight in a distant band can pull a mark far out, and the centre too.", "Densities of states are of both spins, and are converged to about 5%, except beside narrow peaks and in dips. Those at the Fermi level are averaged over about 0.1 eV, so beside a steep edge they take in its tail.", "The d shell of Sc is wide enough to take in part of the neighbours' states, so its weight in the filled states and at the Fermi level can be too high."], "caution": "Some of these results are doubtful; see the notes after them.", "structure": {"cell": {"a": 4.213, "b": 9.129, "c": 6.912}, "sites": [["Sc", "4c", 0, 0.0745, 0.25], ["Pd", "4c", 0, 0.7819, 0.25], ["Zn", "8f", 0, 0.3694, 0.0604]], "relaxed_in": "r²SCAN", "starting_structure": "a calculated one from the Alexandria database"}, "values": {"filled_shells": {"Sc 3d": {"electrons_per_atom": 2.0, "centre_eV": -2.0, "lower_mark_eV": -5.5, "upper_mark_eV": -0.2}, "Pd 4d": {"electrons_per_atom": 9.5, "centre_eV": -3.61, "lower_mark_eV": -5.2, "upper_mark_eV": -2.4}, "Zn 3d": {"electrons_per_atom": 10.0, "centre_eV": -7.37, "lower_mark_eV": -7.7, "upper_mark_eV": -6.9}}, "states_at_the_fermi_level_per_eV_per_atom": 0.53, "mean_states_per_eV_per_atom_in_ranges_from_the_fermi_level": {"−1.5 to 0 eV": 0.45, "−0.3 to 0 eV": 0.54, "0 to 0.3 eV": 0.55, "0 to 1.5 eV": 0.54}, "shares_at_the_fermi_level_percent": {"Sc 3d": 48, "Pd 4d": 6, "Zn 3d": 1, "the rest": 45}, "states_at_the_fermi_level_per_eV_per_atom_of_its_element": {"Sc 3d": 1.01, "Pd 4d": 0.14, "Zn 3d": 0.011}}, "ground_state": {"method": "r²SCAN", "program": "our DFT code", "energy_above_hull_meV_per_atom": 34, "magnetic_order": "none"}, "notes_on_the_results": {"notes": ["Within 1.5 eV of the Fermi level the density of states, per eV and atom and averaged over about 0.1 eV, is highest (0.69) at +0.85 eV. It stays above half of that from −1.68 to +1.18 eV, which reaches beyond those 1.5 eV. Within 1.5 eV of the Fermi level it is lowest (0.34) at +1.20 eV.", "The rest of the states lies in shells that aren't named, such as most elements' outer s, or in no orbital, as between the atoms. At the Fermi level it is so large that the named shells are a poor description. Most metals' empty p shells aren't projected on, so their neighbours' counts and shares take in part of that weight."]}, "run_times": {"this_property": ["Our DFT code, r²SCAN single point with density of states (8 atoms, 405 k-points, 2,890-point k-mesh for the density of states): 20 s on 16 vCPUs (AMD EPYC)."]}}